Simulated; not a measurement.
{"formula": "Ce2UNpN6", "space_group": "P2_1/c", "property": "Mössbauer parameters", "of": {"nucleus": "237Np"}, "method": {"name": "r²SCAN", "program": "dft", "known_error": "In our tests its isomer shifts missed 6 measured ones by 6 mm/s on average, of a range of 92."}, "notes": ["The parameters are for atoms at rest. They are calculated with harder PAW data than usual. Velocities are for the γ ray of 59.54 keV. The coupling is eQVzz, for the ground level's tabulated quadrupole moment Q of +3886 mb (Stone, IAEA, INDC(NDS)-0833, 2021).", "The isomer shift is against NpAl₂, from the density at the nucleus by a straight line that is fitted to the measured shifts of 6 sites. So few sites, of which only one is in a metal, make the known error itself unsure. The one of Np(VI) was missed by 16 mm/s when it was left out of the fit. We haven't compared this nucleus's calculated couplings with measured ones.", "Spin–orbit coupling is left out, which can move the gradients at and beside Ce, U and Np. In our tests it moved some heavy elements' by next to nothing, and Bi's in Bi₂Se₃ by over half.", "The gradients are those of the magnetic state, whose order, uneven filling of the orbitals or slight distortion can give a site a gradient or an asymmetry that the structure's symmetry forbids.", "The remaining notes are on the crystal's structure and ground state.", "r²SCAN leaves the 4f electron of trivalent Ce at the Fermi level, which can make an insulator a metal. A partly filled 4f shell has several states in r²SCAN, and a calculation can end in one that is up to 0.1 eV per atom above the lowest.", "A partly filled 5f shell has several states in r²SCAN, and a calculation can end in one that is up to 0.1 eV per atom above the lowest, with another gap and another ranking of the magnetic orders. In our tests, r²SCAN's volumes for metals with moments on uranium, plutonium or americium ran from 6% too small to 15% too large. In our tests against measurement, r²SCAN bound U₂N₃ too strongly, by 0.12 to 0.15 eV per atom, though it had UN's formation energy right.", "The ground state's moments on neptunium are the spins alone, without the orbital moments that spin–orbit coupling brings. The real moments on neptunium, and their order, may be quite different, and in many such metals they vanish.", "DFT can miss strong correlation in the 5f bands of uranium and neptunium, so the real states at the Fermi level may be quite different.", "r²SCAN can give a metal moments that are too large, or that the real one lacks, and can choose the wrong order."], "caution": "The crystal's structure or ground state is in some doubt; see the notes after the results.", "structure": {"cell": {"a": 5.851, "b": 5.992, "c": 10.219, "beta": 124.9}, "sites": [["Ce", "4e", 0.2606, 0.0472, 0.75], ["U", "2a", 0, 0, 0], ["Np", "2d", 0.5, 0, 0.5], ["N", "4e", 0.1451, 0.0349, 0.2514], ["N", "4e", 0.2695, 0.6942, 0.0545], ["N", "4e", 0.3424, 0.1949, 0.055]], "relaxed_in": "r²SCAN", "starting_structure": "a calculated one from the Alexandria database"}, "values": {"sites": {"Np": {"isomer_shift_mm_per_s": -50, "quadrupole_coupling_mm_per_s": null}}}, "ground_state": {"method": "r²SCAN", "program": "dft", "energy_above_hull_meV_per_atom": 10, "magnetic_order": "ferromagnetic"}, "notes_on_the_results": {"notes": ["At Np the calculation gives a quadrupole coupling eQVzz of +38.51 mm/s, from Vzz = +19.7 at 30° to its shortest bond (to N) and η = 0.65, with Vzz in 10²¹ V/m².", "No quadrupole coupling is given as a value, since the f shell may be partly filled, and this calculation can't be relied on for which of its orbitals are filled.", "No hyperfine field is given, since at Np it usually comes mostly from the 5f electrons' orbital moment, which needs spin–orbit coupling.", "The remaining notes are on the crystal's structure and ground state.", "Spin–orbit coupling takes the ground state's density of states at the Fermi level from 0.26 to 0.51 per eV per atom. So large a change may come from a sharp peak, and is then unreliable."]}, "run_times": {"this_property": ["r²SCAN single point with electric field gradients, 2 runs (20 atoms, spin-polarised, 800 eV cutoff): 8.2 min (294 k-points) and 20 min (640 k-points) on 16 vCPUs."]}}